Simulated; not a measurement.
{"title": "Diffusion of Cd through TiAl₃, by Al vacancies", "series": ["Cd in intermetallic compounds, on a host atom's site", "Guests in TiAl₃, on the Al site"], "method": "Plane-wave PAW DFT in our DFT code, in a neutral periodic cell of the ideal crystal, of fixed size, at 0 K, with no zero-point energy or spin–orbit coupling. The learned potential PET-MAD-S 1.6 proposed starting structures, and gives none of the values. r²SCAN relaxed them with quicker settings: a 2×2×2 k-mesh, a smearing of 0.2 eV, coarser grids, larger cores for a host's late metals, and plane waves that fade out around 390 eV. r²SCAN's energies are single points at those structures, on a 6×6×5 mesh (interpolated from a coarser one) with that cutoff at 390 eV and a search for lower electronic and magnetic states, and are extrapolated from a smearing of 0.1 eV to none. PBEsol, RPBE and optB86b-vdW gave single points on the coarse mesh, with spin only where r²SCAN has moments and with those structures stretched to each one's own lattice, and take r²SCAN's correction for the mesh.", "search": "The potential found 18 forms and tried 63 paths between them. r²SCAN then made 15 relaxations, screened the saddles that could matter by single points, and made 8 climbing-image elastic bands, from bent starts. No saddle's vibrations were calculated. The search allows one vacancy, within 5.2 Å of the guest, and at most one host atom on a wrong site, so it leaves out clusters of vacancies. This is diffusion through the perfect lattice, while in a real film grain boundaries are often much faster.", "definitions": "The migration barrier is the highest saddle of the lowest path found on which the guest can travel without end, over the defect's lowest form. The pair has to travel as a whole, so the vacancy must also get round the guest, or leave it and come back. A binding energy is positive where the two attract. The activation energies are the highest saddle over the lone guest on its site, with and without the cost of making the vacancy, and hold at low temperature while few guests are paired. But where a vacancy costs less than the binding energy, most guests on these sites are paired in equilibrium, so the one with equilibrium vacancies counts from the pair, and equals the migration barrier. Clusters aren't allowed for. A guest that prefers another sort of site has to pay that difference too. A removed host atom goes to a reservoir at either of two limits. Each is where the host meets that pure element (hexagonal close-packed Ti; face-centred cubic Al) or, if that comes first, where the other element's vacancies cost nothing. Each method has its own limits, which are named as in r²SCAN. These are outer bounds, which ignore antisites, the host's other compounds and any that the guest would form. A relaxation volume is by how much the defect would swell the crystal at a fixed shape (which the bulk modulus also assumes), and directions are on the conventional cell's three axes.", "known_errors": "Against measurements, the main method's activation energies with equilibrium vacancies, taken at a pure element's chemical potential or midway between the two and not at these records' narrower limits, were 51% off on average (2.25 eV, and at worst 101% too high, for Mo in MoSi₂) for 10 cases in TiC, ZrC, NbC, NiAl, MoSi₂, TiSi₂, CoSi₂ and TiN, and 9 were too high. That misses our mark for the values. The other functionals erred alike. The cell's size and the search's limits explain a part. The rest, which wasn't tested, is probably that real samples are off stoichiometry, and diffuse by clusters of defects or along boundaries. So diffusion in a real film may be many decades faster. The barrier wasn't checked apart from the other terms. In tests, a final mesh 1.6 times as dense moved 9 barriers by 0.01 eV on average (0.4% of their size, and 0.03 eV at most), and 21 vacancies' formation energies by 0.03 eV on average (1.4% of their size, and 0.13 eV at most). Cells of twice the size moved 14 barriers by 0.09 eV on average (3.0% of their size, and 0.39 eV at most), and 12 vacancies' formation energies by 0.07 eV on average (2.3% of their size, and 0.29 eV at most). VASP in our DFT code's place moved 7 barriers by 0.01 eV on average (0.3% of their size, and 0.02 eV at most), and 4 vacancies' formation energies by 0.01 eV on average (0.3% of their size, and 0.02 eV at most). The search can miss a lower path or form. Of 53 routes that a test searched again, twice as hard and with other potentials, 4 ended with a saddle or a resting form over 0.1 eV lower, and 2 with one that much higher, by up to 23% of the barrier. Binding energies are less sure in proportion. The denser mesh moved 7 of them by 0.03 eV on average (9% of their size, and 0.06 eV at most), and the larger cells moved 10 by 0.04 eV (10%, and 0.14 eV at most).", "doubts": ["Some of these results are doubtful; see the notes after them."], "host": {"name": "TiAl₃", "structure": "TiAl₃ type", "space_group": "I4/mmm (139)", "r²SCAN lattice constants, Å": [3.825, 3.825, 8.56], "r²SCAN bulk modulus, GPa": 115, "supercell": "108 sites, at least 11.48 Å from their images", "formation energy, eV per atom": {"r²SCAN": -0.44, "PBEsol": -0.4, "RPBE": -0.39, "optB86b-vdW": -0.4}, "r²SCAN mean Bader charges, e": {"Ti": 0.9, "Al": -0.3}, "r²SCAN chemical potentials, in eV from the pure elements'": {"Ti-rich": {"Ti": 0.0, "Al": -0.58}, "Al-rich": {"Ti": -1.74, "Al": 0.0}}}, "values": {"migration barrier, eV": {"r²SCAN": 1.08, "PBEsol": 0.91, "RPBE": 0.88, "optB86b-vdW": 0.88}, "vacancy's formation energy, eV": {"against pure Al": {"r²SCAN": 2.55, "PBEsol": 2.56, "RPBE": 2.28, "optB86b-vdW": 2.44}, "Ti-rich": {"r²SCAN": 1.97, "PBEsol": 2.02, "RPBE": 1.76, "optB86b-vdW": 1.9}, "Al-rich": {"r²SCAN": 2.55, "PBEsol": 2.56, "RPBE": 2.28, "optB86b-vdW": 2.44}}, "activation energy with equilibrium vacancies, eV": {"Ti-rich": {"r²SCAN": 2.8, "PBEsol": 2.68, "RPBE": 2.45, "optB86b-vdW": 2.52}, "Al-rich": {"r²SCAN": 3.38, "PBEsol": 3.22, "RPBE": 2.97, "optB86b-vdW": 3.06}}, "binding energy of the lowest pair, eV": {"r²SCAN": 0.24, "PBEsol": 0.25, "RPBE": 0.19, "optB86b-vdW": 0.26}, "activation energy at a fixed concentration of vacancies, eV": {"r²SCAN": 0.84, "PBEsol": 0.66, "RPBE": 0.69, "optB86b-vdW": 0.62}, "the path's highest hop that moves the guest": {"in which": "the guest moves 2.49 Å", "its top over the lowest pair, eV": {"r²SCAN": 0.91, "PBEsol": 0.85, "RPBE": 0.73, "optB86b-vdW": 0.79}}, "directions": "That barrier is for travel within the (0 0 1) plane or any equivalent. A vacancy that goes further than 5.2 Å from the guest wasn't tried, and might open more directions at that barrier.", "migration barrier in all three dimensions (an upper bound), eV": {"r²SCAN": 1.61, "PBEsol": 1.51, "RPBE": 1.35, "optB86b-vdW": 1.43}, "agreement": "r²SCAN, PBEsol, RPBE and optB86b-vdW put the migration barrier from 0.88 to 1.08 eV, a spread of 19% of r²SCAN's value."}, "rates": {"about": "Each is log₁₀ of a rate in s⁻¹, as ν exp(−E/kT) with that functional's energy. ν is 4.4 THz, the frequency in a sine-shaped well of the limiting hop's r²SCAN height, length and mass. That leaves out the entropy and the number of equivalent hops, which can add two or more decades, and an error of 0.1 eV is 0.75 decades at 400 °C.", "one pair's passages over the highest saddle": {"100 °C": {"r²SCAN": -1.9, "PBEsol": 0.3, "RPBE": 0.8, "optB86b-vdW": 0.7}, "400 °C": {"r²SCAN": 4.6, "PBEsol": 5.8, "RPBE": 6.1, "optB86b-vdW": 6.0}, "800 °C": {"r²SCAN": 7.6, "PBEsol": 8.4, "RPBE": 8.5, "optB86b-vdW": 8.5}}}, "the lowest form, in r²SCAN": {"form": "The guest is on a site of Al, 0.06 Å from its centre. Empty or shared site: Ti (2.8 Å from the guest). An atom of Ti (2.9 Å from the guest) stands on a site of Al.", "guest's nearest atoms' distances, Å": {"Al": [2.76, 2.76, 2.76, 2.77, 2.78, 2.87, 2.92], "Ti": [2.85, 2.92, 2.93, 2.95]}, "guest's Bader charge, e": -1.18, "guest's Bader volume, Å³": 23.8, "guest's moment, μB": 0.01, "relaxation volume, Å³": 3.1, "atoms around the guest (x y z from it, Å)": "Al 1.97 1.93 0.01; Al 1.98 -1.93 -0.03; Al -1.90 -2.00 -0.08; Al -1.91 2.00 -0.07; Al -0.07 -1.79 2.12; Ti -0.08 1.84 2.18; Al -1.88 0.00 -2.18; Ti 0.03 1.95 -2.17; Al 1.95 0.00 -2.18; Ti 0.04 -1.94 -2.20; Ti 2.03 -0.02 2.14"}, "the highest saddle, in r²SCAN": {"on a hop in which": "an atom of Al moves 2.65 Å", "that atom's nearest atoms' distances, Å": {"Ti": [2.63, 2.65], "Al": [2.64, 2.66, 2.86, 2.96, 3.02], "Cd": [2.91]}, "guest's nearest atoms' distances, Å": {"Al": [2.72, 2.74, 2.82, 2.82, 2.91, 2.91, 2.93, 2.95], "Ti": [2.88, 2.91, 2.95, 2.96]}, "guest's Bader charge, e": -1.0, "guest's Bader volume, Å³": 22.2, "guest's moment, μB": 0.0, "relaxation volume, Å³": 4.3, "atoms around the guest (x y z from it, Å)": "Al -1.94 1.91 0.00; Al 2.00 -1.87 -0.01; Al 2.00 1.99 0.00; Al 0.06 -1.85 2.14; Ti 0.07 -1.87 -2.19; Al -2.72 -1.01 0.00; Al 0.07 1.99 2.13; Ti -1.85 0.09 2.25; Al 1.98 0.06 -2.15; Al -1.86 0.06 -2.28; Ti 2.01 0.07 2.16; Ti 0.06 2.00 -2.18"}, "path": {"about": "Energies here are r²SCAN's with the quicker settings, over form A, which is the lowest with the final ones. These hops can be repeated without end, and each round advances the guest by 1.91 Å along [0 1 0] on average.", "forms": {"A": {"energy, eV": 0.0, "form": "The guest is on a site of Al, 0.06 Å from its centre. Empty or shared site: Ti (2.8 Å from the guest). An atom of Ti (2.9 Å from the guest) stands on a site of Al."}, "B": {"energy, eV": 0.3, "form": "The guest is on a site of Al, 0.11 Å from its centre. Empty site: Al (2.6 Å from the guest)."}, "C": {"energy, eV": 0.55, "form": "The guest is on a site of Al, 0.02 Å from its centre. Empty site: Al (3.8 Å from the guest)."}}, "hops": [{"from": "B", "to": "C", "in which": "an atom of Al moves 2.65 Å", "top, eV": 1.07}, {"from": "C", "to": "B", "in which": "an atom of Al moves 2.65 Å", "top, eV": 1.07}, {"from": "B", "to": "B", "in which": "the guest moves 2.49 Å", "top, eV": 0.91}]}, "notes_on_the_results": {"doubts": ["A host atom's hop limits the path, and atoms can take wrong sites well under its top. Cycles with two host atoms on wrong sites weren't tried, so the barrier is an upper bound.", "The host's atoms are arranged otherwise in the lowest pair than round the lone vacancy. The other methods take r²SCAN's choice for each, which may itself make their binding energies differ."]}, "run_times": ["r²SCAN relaxation of the perfect supercell, in our DFT code (108 atoms): 36 s on 16 vCPUs (AMD EPYC).", "r²SCAN single points at the full cutoff, on the fine mesh with a search for lower electronic states, and on the coarse mesh, in our DFT code, 2 runs (107 to 108 atoms): 503 to 811 s each on 16 vCPUs (AMD EPYC).", "single points in PBEsol, RPBE, optB86b-vdW, in our DFT code, 2 runs (107 to 108 atoms): 55 to 72 s each on 8 vCPUs (AMD EPYC).", "relaxations of a reference crystal or molecule in each functional, in our DFT code, 8 runs (1 to 4 atoms): 5 to 43 s each on 8 vCPUs (AMD EPYC, AMD EPYC 9755, Intel Xeon, Intel Xeon 6975P-C).", "a search for forms and paths with the learned potential PET-MAD-S 1.6, which only proposes structures (107 atoms): 1,003 s on 8 vCPUs (AMD EPYC).", "a stretch of the search for the lowest path, which is many r²SCAN relaxations and elastic bands, in our DFT code (107 atoms): 147 s on one H100.", "r²SCAN single points at the full cutoff, on the fine mesh with a search for lower electronic states, and on the coarse mesh, in our DFT code, 8 runs (107 to 108 atoms): 26 to 58 s each on one H100.", "single points in PBEsol, RPBE, optB86b-vdW, in our DFT code, 2 runs (107 to 108 atoms): 9 to 60 s each on one H100.", "a search for single sites' forms with the learned potential PET-MAD-S 1.6, which only proposes structures, 2 runs (107 to 108 atoms): 103 to 367 s each on 4 vCPUs (Intel Xeon).", "r²SCAN relaxations of one site, in our DFT code, 2 runs (107 to 108 atoms): 93 to 139 s each on 8 vCPUs (AMD EPYC, AMD EPYC 9755)."]}